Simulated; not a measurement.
{"formula": "AlSe", "space_group": "P6_3/mmc", "property": "electric field gradients and quadrupole couplings", "method": {"name": "r²SCAN+rVV10", "program": "dft", "known_error": "In our tests on 74 crystals, 83 quadrupole couplings of various elements lay typically 10% from the measured ones, and within 25% four times in five, though small ones can be far off."}, "notes": ["The gradients are for atoms at rest. Vzz is the tensor's principal value of largest size. A coupling is the size of eQVzz/h, for the isotope's tabulated quadrupole moment Q (Stone, IAEA, INDC(NDS)-0833, 2021).", "The remaining notes are on the crystal's structure and ground state.", "The gap in r²SCAN+rVV10 is typically 20 to 30% too narrow, by our tests."], "values": {"sites": {"Al": {"Vzz_1e21_V_per_m2": -3.46, "asymmetry": 0.0, "Vzz_axis": "along c (towards a neighbouring Al)", "isotope": "27Al", "quadrupole_coupling_size_MHz": 12.3, "highest_NQR_line_MHz": 3.68}, "Se": {"Vzz_1e21_V_per_m2": -7.66, "asymmetry": 0.0}}}, "structure": {"cell": {"a": 3.746, "c": 16.481}, "sites": [["Al", "4f", "1/3", "2/3", 0.1718], ["Se", "4f", "1/3", "2/3", 0.6023]], "relaxed_in": "r²SCAN+rVV10", "starting_structure": "a calculated one from the Alexandria database"}, "ground_state": {"method": "r²SCAN+rVV10", "program": "dft", "energy_above_hull_meV_per_atom": 11, "magnetic_order": "none"}, "notes_on_the_results": {"notes": ["By Löwdin's projections, Al's p orbital along the axis of Vzz holds 0.77 electrons, and the two across it 0.50 each on average. These counts move charge from anions to cations, so they compare only between sites with like neighbours, and to about 0.03 electron. In our tests such counts followed large changes of a gradient, but not always those of about 10%."]}, "run_times": {"this_property": ["r²SCAN+rVV10 single point with electric field gradients (8 atoms, 300 k-points): 9 s on 4 vCPUs (AMD EPYC).", "r²SCAN+rVV10 single point (8 atoms, 300 k-points): 11 s on 4 vCPUs (AMD EPYC).", "Together these used 80 vCPU-seconds."]}}